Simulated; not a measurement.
{"conductor": "NiSi (MnP type)", "space_group": "Pnma (62)", "atoms_in_the_bare_cut's_repeat": "Ni2Si2", "nominal_thickness_nm_at_r²SCAN's_lattice": 0.17, "series": ["The (010) films of NiSi (MnP type)"], "about": "The ballistic conductance counts the channels that are open along the current, with the atoms at rest. It's the most that this perfect periodic structure could pass, with ideal contacts, and isn't a resistivity: a real line conducts far less once it's longer than a mean free path, and roughness can scatter its surface's states most.", "method": "Plane-wave PAW DFT in VASP, in r²SCAN, PBEsol and RPBE, at 450 eV, with the datasets Si and Ni, about 15 Å of vacuum and no dipole correction. The structure is r²SCAN's, and in PBEsol and RPBE it's scaled evenly to that method's own bulk volume, without being relaxed again. The self-consistent run, which gives the work function, has a Gaussian smearing of 0.06 eV, and k-points that span 60 Å or more. In its fixed potential we took the bands and their slopes at 486 k-points in r²SCAN, on a mesh that is 2 times as fine near the Fermi level. Our own script then continued each level linearly across its cell of that mesh, found the chemical potential at 300 K, and averaged the number of open channels over the electrons' energies. The bulk's values are calculated likewise, along the same direction. The nominal thickness is that of a layer that holds the conductor's atoms at the bulk's mean volume for an atom. The excess energy is at 0 K, over as much of the bulk crystal as its atoms make. 1 fΩ m² is 10⁻¹⁵ Ω m², and one quantum is 77.5 µS.", "structure_found_by": "It's a flat cut through the crystal. It keeps r²SCAN's bulk lattice along its plane, in the shortest repeat. PBEsol relaxed all its atoms, both as cut and from a shaken start with no symmetry. The shaken one ended 0.006 eV lower, and r²SCAN then relaxed that. Longer repeats and other packings weren't searched, so it needn't be the lowest form, and a real film might reconstruct or break up. r²SCAN's relaxation has 0.1 eV of smearing, and k-points that span 40 Å or more. With those it also tried a start with parallel moments and one with mixed signs. No moment of 0.1 μB stayed that lowers the cell by 3 meV, so the final runs start with no spin.", "tests": "Our sums gave free electrons' exact conductance within 1% in one, two and three dimensions, but they can miscount at a node or a small gap, usually upwards, unless the mesh there is very fine. Several metals' bulk conductances are within about 1% of those that a second code, our DFT code, gave by another method, and CoSi's and CuAl2's within 3%. A finer mesh moved most tested bulks' by at most about 1%. In seven films, of Cu, Ru, Mo, NiAl, MoP, CoSi and NbAs, a cutoff of 600 eV, 5 Å more vacuum, denser k-points or a finer mesh for the bands moved r²SCAN's conductance by at most 1.1%, its excess energy by 0.4% and its work function by 0.03 eV (0.7%). ", "lab_check": "The conductance hasn't been checked against measurements. The work functions missed our check, on 24 clean faces of ten elements, in films of 1.5 nm or more, against Derry, Kern and Worth's recommended values (as arXiv:1902.07811 quotes them). On average r²SCAN's were 0.28 eV (5.9%) off, PBEsol's 0.20 eV (4.2%) and RPBE's 0.41 eV (8.7%), mostly too low, where our mark was 5%. Their changes between faces were 38 to 43% off, against a mark of 35%, though about 89% had the right sign.", "doubts": ["Some of these results are doubtful; see the notes after them."], "results": {"r²SCAN": {"ballistic_conductance_along": {"[100]": {"in_quanta_of_2e2_over_h_per_nm_of_width": 1.9, "per_area_of_the_cross_section_per_fOhm_m2": 0.884, "the_bulk's_per_fOhm_m2": 0.647, "over_the_bulk's": 1.36, "quanta_with_the_chemical_potential_shifted_by_eV": {"-0.2": 3.15, "-0.1": 2.48, "+0.1": 1.3, "+0.2": 1.32}, "conductivity_over_the_bulk's_if_all_states_had_one_lifetime": 0.741}, "[001]": {"in_quanta_of_2e2_over_h_per_nm_of_width": 1.98, "per_area_of_the_cross_section_per_fOhm_m2": 0.919, "the_bulk's_per_fOhm_m2": 0.502, "over_the_bulk's": 1.83, "quanta_with_the_chemical_potential_shifted_by_eV": {"-0.2": 3.13, "-0.1": 2.56, "+0.1": 1.25, "+0.2": 0.884}, "conductivity_over_the_bulk's_if_all_states_had_one_lifetime": 1.19}}, "density_of_states_at_the_chemical_potential_per_eV_and_atom_of_the_conductor": 0.561, "the_bulk's_density_of_states": 0.248, "work_function_eV": 4.87, "excess_energy_eV_per_atom": 1.935, "excess_energy_per_nominal_surface_J_m2": 2.18}, "PBEsol": {"lengths_scaled_by": 0.9976, "ballistic_conductance_along": {"[100]": {"in_quanta_of_2e2_over_h_per_nm_of_width": 2.15, "per_area_of_the_cross_section_per_fOhm_m2": 0.999, "the_bulk's_per_fOhm_m2": 0.654, "over_the_bulk's": 1.53, "quanta_with_the_chemical_potential_shifted_by_eV": {"-0.2": 3.27, "-0.1": 2.76, "+0.1": 1.48, "+0.2": 1.58}, "conductivity_over_the_bulk's_if_all_states_had_one_lifetime": 0.88}, "[001]": {"in_quanta_of_2e2_over_h_per_nm_of_width": 2.17, "per_area_of_the_cross_section_per_fOhm_m2": 1.01, "the_bulk's_per_fOhm_m2": 0.511, "over_the_bulk's": 1.98, "quanta_with_the_chemical_potential_shifted_by_eV": {"-0.2": 3.15, "-0.1": 2.76, "+0.1": 1.39, "+0.2": 0.949}, "conductivity_over_the_bulk's_if_all_states_had_one_lifetime": 1.3}}, "density_of_states_at_the_chemical_potential_per_eV_and_atom_of_the_conductor": 0.609, "the_bulk's_density_of_states": 0.258, "work_function_eV": 4.89, "excess_energy_eV_per_atom": 2.02, "excess_energy_per_nominal_surface_J_m2": 2.28}, "RPBE": {"lengths_scaled_by": 1.0158, "ballistic_conductance_along": {"[100]": {"in_quanta_of_2e2_over_h_per_nm_of_width": 1.81, "per_area_of_the_cross_section_per_fOhm_m2": 0.829, "the_bulk's_per_fOhm_m2": 0.637, "over_the_bulk's": 1.3, "quanta_with_the_chemical_potential_shifted_by_eV": {"-0.2": 2.95, "-0.1": 2.3, "+0.1": 1.16, "+0.2": 1.44}, "conductivity_over_the_bulk's_if_all_states_had_one_lifetime": 0.677}, "[001]": {"in_quanta_of_2e2_over_h_per_nm_of_width": 1.79, "per_area_of_the_cross_section_per_fOhm_m2": 0.82, "the_bulk's_per_fOhm_m2": 0.49, "over_the_bulk's": 1.67, "quanta_with_the_chemical_potential_shifted_by_eV": {"-0.2": 2.75, "-0.1": 2.27, "+0.1": 1.04, "+0.2": 0.832}, "conductivity_over_the_bulk's_if_all_states_had_one_lifetime": 0.965}}, "density_of_states_at_the_chemical_potential_per_eV_and_atom_of_the_conductor": 0.627, "the_bulk's_density_of_states": 0.276, "work_function_eV": 4.67, "excess_energy_eV_per_atom": 1.621, "excess_energy_per_nominal_surface_J_m2": 1.77}}, "agreement_on_the_conductance_per_area": {"[100]": {"range_across_methods_as_percent_of_their_mean": 19, "it_is": "above the bulk's in every method"}, "[001]": {"range_across_methods_as_percent_of_their_mean": 21, "it_is": "above the bulk's in every method"}}, "inside_the_film": {"about": "In r²SCAN. The shares of the conductance along [100] weigh each state by its projections on the atoms' spheres, which favour d orbitals.", "layers": 1, "percent_of_the_conductance_by_layer_from_the_top": [["Ni2Si2", 100.0]]}, "structure_in_r²SCAN": {"repeat_A": [[5.1166, 0.0, 0.0], [0.0, 5.5713, 0.0]], "currents'_directions": {"[100]": [1.0, 0.0, 0.0], "[001]": [0.0, -1.0, 0.0]}, "atoms_A": [["Si", 3.229, -2.877, 7.668], ["Si", 0.657, 0.115, 7.221], ["Ni", 2.896, 0.592, 7.377], ["Ni", 0.35, -3.352, 7.506]]}, "notes_on_the_results": {"doubts": ["As cut, this single layer is a row of separate chains, rather than a bonded sheet.", "An atom moved by 0.7 Å from the ideal cut, so this has partly rebuilt itself, and may no longer have the named faces or the crystal's packing."]}, "run_times": ["r²SCAN relaxation of a bulk crystal, in VASP, 2 runs (8 atoms): 88 to 351 s each on 16 vCPUs (AMD EPYC).", "r²SCAN bands of a bulk crystal, in VASP (8 atoms): 718 s on 32 vCPUs (AMD EPYC).", "PBEsol relaxation of a bulk crystal, in VASP, which ended unfinished (8 atoms): 273 s on 16 vCPUs (AMD EPYC).", "PBEsol relaxation of a bulk crystal, in VASP (8 atoms): 122 s on 16 vCPUs (AMD EPYC).", "PBEsol bands of a bulk crystal, in VASP (8 atoms): 364 s on 32 vCPUs (AMD EPYC).", "RPBE relaxation of a bulk crystal, in VASP, which ended unfinished (8 atoms): 314 s on 16 vCPUs (AMD EPYC).", "RPBE relaxation of a bulk crystal, in VASP (8 atoms): 87 s on 16 vCPUs (AMD EPYC).", "RPBE bands of a bulk crystal, in VASP (8 atoms): 421 s on 32 vCPUs (AMD EPYC).", "PBEsol relaxation of a film, in VASP, 2 runs (4 atoms): 119 to 165 s each on 16 vCPUs (AMD EPYC, Intel Xeon).", "r²SCAN relaxation of a film, in VASP (4 atoms): 344 s on 16 vCPUs (Intel Xeon).", "r²SCAN single point of a film, in VASP, 2 runs (4 atoms): 363 to 364 s each on 16 vCPUs (AMD EPYC, Intel Xeon).", "r²SCAN bands of a film, in VASP (4 atoms): 1,344 s on 16 vCPUs (AMD EPYC).", "r²SCAN single point of a bulk crystal, in VASP (8 atoms): 231 s on 16 vCPUs (AMD EPYC).", "PBEsol bands of a film, in VASP (4 atoms): 576 s on 16 vCPUs (AMD EPYC).", "PBEsol single point of a bulk crystal, in VASP (8 atoms): 307 s on 16 vCPUs (AMD EPYC).", "RPBE bands of a film, in VASP (4 atoms): 524 s on 16 vCPUs (AMD EPYC).", "RPBE single point of a bulk crystal, in VASP (8 atoms): 152 s on 16 vCPUs (AMD EPYC)."]}